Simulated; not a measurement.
{"material": "amorphous SiO₂/largely crystalline HfO₂ with an oxide layer of 75% Lu and 25% Sn", "family": "dipole layers between amorphous silica and largely crystalline hafnia", "design": {"dopant": "Sn", "codopant": "Lu", "share": 75}, "added_cations_1e14_per_cm2": {"Lu": 5.44, "Sn": 1.81}, "method": "Learned potentials made this structure. NEP89 quenched the two films, and PET-MAD relaxed them, and then, with every mass set to 25 u, melted the middle of the stack at 5000 K, held it at 3200 K for 4.5 ps, cooled it to 1400 K in 9 ps and then to 100 K, and relaxed it. r²SCAN at 500 eV (PAW, Γ point, dipole correction) then relaxed it for up to 12 steps, towards 0.12 eV/Å. Atoms tagged 0 stayed where the potentials put them, and those tagged 2 moved as one body. The undoped stacks' and crystalline oxides' values were calculated beforehand in the DFT code, with the same PAW files. A threshold shift is the vacuum step of a blank, which is the same stack with a layer of HfO₂, less this stack's.", "check_against_measurements": "This method missed its check: for six elements, differences between mean shifts were 0.32 V off, where 0.25 was allowed and predicting no change gives 0.44. That supports a large change's direction, and not its size. The other quantities are unchecked. No measured shift was compared for Lu. No measured shift was compared for Sn.", "limits": "There is no silicon channel, gate metal or fixed charge, and the layer was put at the interface by hand. The potentials have no explicit long-range electrostatics. PET-MAD's energies favour large dipoles more than r²SCAN's do, so it probably exaggerates differences between layers. The slab's free faces can set its gap. The melt's height is fixed by an assumed volume for each oxide, which the added thickness mostly repeats.", "note": "This is one small glass. Its step scatters from glass to glass by 0.6 to 1.2 V, depending on the layer, so only the mean of many is a prediction. A state's shares are as the DFT code divides it among the atoms, and another division would give other shares.", "zero_of_the_shifts": "The blank only adds HfO₂ to HfO₂, which should shift nothing, yet its vacuum step lies 0.26 ± 0.05 V from that of the stack with no layer, for an unknown cause. So the zero of these shifts is unsure by about that much, and those from the blank were mostly more negative than the measured ones.", "threshold_shift_of_all_cells_V": {"mean": -0.332, "standard_error": 0.072, "cells": 120, "mean_from_the_stack_with_no_layer": -0.061}, "r2SCAN": {"vacuum_step_hafnia_less_silica_eV": -0.17, "slab_gap_eV": 1.657, "highest_filled_state_shares": {"Si": 0.02, "O": 0.93, "Hf": 0.02, "Lu": 0.03, "Sn": 0.0}, "lowest_empty_state_shares": {"Si": 0.05, "O": 0.56, "Hf": 0.01, "Lu": 0.03, "Sn": 0.35}, "threshold_shift_V": -1.339, "largest_force_left_eV_per_angstrom": 1.027, "dopants": {"Lu": {"effective_coordination_number": 5.36, "oxygen_bond_angstrom": 2.206, "share_of_its_oxygens_on_Si": 0.38, "share_of_its_oxygens_on_Hf": 0.58}, "Sn": {"effective_coordination_number": 5.44, "oxygen_bond_angstrom": 2.124, "share_of_its_oxygens_on_Si": 0.55, "share_of_its_oxygens_on_Hf": 0.36}}, "Si_O_Si_bridges": 42, "oxygens_on_one_Si": 12, "O_O_bonds": 0}, "structure_from_the_learned_potentials": {"cell_angstrom": [10.5, 10.5, 29.0], "elements": "Si O O O O O O Si O Si O O Si O Si Si O O O O O O O Si O Si Si Si O Si O O Si O Si O O O Si Si O O O O O O Si Si O O O O O O Si Si O O O O O Si Si O O O O Si O Si O Si O Hf Hf O Hf Hf Hf O O Hf Hf O O Hf Hf O Hf O O O O O O O Hf O Hf Hf O O O Hf O O O O O O Hf O O Hf O O O Hf O O O Hf O O O Hf O Hf O O O O O O O Hf Hf O Hf Hf O O O O O O Lu O Lu O Lu O Sn O O O Lu O Lu O O O Lu Sn O", "tags": "000101010101000101100110101010011100000101101001111000110010110010111110122221212221221211212122211112212211221111111222222112211121212112212111111111111111111111111", "positions_angstrom": [[4.192, 7.309, 6.213], [10.113, 2.678, 6.889], [5.676, 0.878, 5.091], [2.448, 7.394, 10.591], [7.445, 2.252, 6.597], [3.968, 7.118, 12.682], [2.158, 2.069, 6.368], [3.67, 8.102, 11.438], [2.629, 6.923, 5.986], [4.519, 0.02, 13.019], [1.363, 6.406, 8.314], [4.361, 4.962, 14.484], [7.486, 5.762, 8.548], [6.693, 7.176, 8.435], [5.198, 10.013, 5.91], [8.258, 0.313, 9.722], [8.448, 8.192, 6.347], [7.906, 5.484, 10.079], [8.901, 7.562, 11.57], [10.499, 6.681, 5.946], [5.989, 3.708, 5.224], [3.423, 3.468, 10.3], [0.19, 8.343, 9.821], [3.377, 1.341, 7.164], [0.505, 9.08, 12.394], [1.363, 6.176, 6.686], [6.036, 0.369, 16.499], [5.959, 2.256, 5.974], [3.517, 9.633, 12.008], [1.162, 3.162, 7.05], [6.44, 9.789, 6.932], [8.757, 4.943, 12.388], [1.068, 6.968, 9.812], [9.248, 10.292, 10.921], [8.837, 1.728, 7.194], [5.156, 6.067, 5.854], [8.263, 9.516, 8.75], [6.666, 4.734, 7.594], [5.213, 7.354, 9.052], [8.132, 3.576, 13.099], [4.788, 8.552, 5.307], [5.01, 4.857, 12.002], [4.895, 5.724, 9.541], [4.737, 2.256, 7.074], [6.803, 0.657, 10.332], [1.644, 3.34, 8.605], [6.424, 5.077, 6.0], [6.34, 1.956, 11.191], [5.159, 1.436, 12.239], [10.219, 6.466, 14.89], [9.354, 2.836, 13.827], [8.926, 6.031, 7.864], [8.643, 1.626, 8.802], [3.774, 10.405, 6.58], [4.771, 4.371, 10.474], [9.057, 5.949, 11.177], [4.245, 7.67, 7.811], [7.83, 5.786, 5.499], [4.917, 8.236, 10.348], [1.404, 4.589, 6.363], [7.758, 6.886, 16.332], [9.949, 8.81, 11.206], [8.938, 6.659, 6.354], [8.978, 0.225, 6.582], [6.836, 3.872, 14.013], [2.813, 1.052, 8.661], [0.108, 5.876, 10.6], [2.375, 2.357, 9.674], [1.511, 1.722, 10.845], [4.906, 5.901, 13.296], [5.706, 9.581, 13.479], [8.029, 9.513, 7.14], [6.201, 6.585, 14.007], [9.586, 1.603, 23.482], [4.338, 9.436, 22.381], [0.84, 7.998, 23.905], [6.087, 1.601, 23.482], [9.536, 5.462, 16.393], [9.586, 6.852, 23.481], [5.491, 6.703, 17.851], [2.588, 8.32, 22.088], [7.836, 9.439, 22.384], [2.588, 6.849, 23.478], [4.344, 6.984, 20.143], [0.834, 5.557, 23.848], [0.837, 4.186, 22.379], [9.596, 5.89, 19.822], [7.832, 5.559, 23.854], [2.605, 0.603, 19.763], [0.812, 9.64, 20.172], [7.838, 2.752, 23.908], [7.971, 4.049, 16.482], [6.088, 3.072, 22.093], [2.583, 7.155, 18.243], [7.838, 8.001, 23.909], [4.337, 7.998, 23.907], [7.836, 4.189, 22.382], [0.242, 3.82, 16.327], [7.875, 8.221, 17.873], [6.176, 0.349, 19.781], [7.92, 9.75, 20.329], [2.587, 3.069, 22.087], [4.335, 2.748, 23.907], [4.3, 8.28, 18.612], [7.832, 0.31, 23.857], [9.575, 0.35, 21.897], [7.809, 1.713, 19.934], [6.334, 1.275, 17.869], [0.84, 2.748, 23.906], [2.583, 0.345, 21.896], [2.559, 5.774, 19.778], [7.796, 6.914, 19.486], [6.174, 9.127, 18.684], [4.232, 3.149, 18.298], [7.015, 9.539, 16.412], [1.433, 8.961, 16.25], [4.747, 3.326, 16.397], [0.838, 9.436, 22.38], [9.586, 8.324, 22.093], [6.082, 0.349, 21.897], [0.834, 0.307, 23.849], [4.337, 4.187, 22.38], [2.584, 5.595, 21.895], [9.516, 4.461, 18.459], [4.401, 1.666, 19.746], [6.088, 6.85, 23.481], [6.081, 5.598, 21.895], [6.002, 5.745, 19.703], [4.328, 4.441, 20.21], [0.794, 7.01, 20.0], [4.338, 0.307, 23.852], [2.651, 4.38, 18.297], [6.088, 8.323, 22.093], [2.625, 1.733, 17.81], [9.575, 5.599, 21.896], [7.888, 3.184, 18.512], [9.541, 0.473, 19.68], [9.587, 3.074, 22.093], [2.587, 1.6, 23.48], [0.905, 8.392, 18.421], [4.337, 5.556, 23.851], [2.608, 9.693, 18.328], [7.794, 4.463, 20.265], [0.858, 4.487, 20.252], [0.83, 1.622, 19.844], [9.521, 9.468, 18.217], [7.165, 8.488, 14.519], [1.014, 1.056, 15.404], [0.849, 3.188, 18.345], [6.318, 1.302, 15.244], [6.12, 5.228, 16.033], [4.289, 9.682, 20.262], [0.72, 1.026, 12.613], [4.509, 10.185, 16.636], [3.607, 0.792, 14.154], [9.436, 1.823, 17.94], [9.729, 2.088, 15.721], [9.015, 9.346, 14.474], [5.018, 2.738, 14.4], [9.935, 6.931, 17.846], [7.649, 2.499, 11.948], [5.872, 3.178, 10.22], [0.263, 8.412, 14.513], [2.558, 0.196, 16.29], [6.091, 4.186, 18.362]]}, "structure_after_r2SCAN": {"cell_angstrom": [10.5, 10.5, 29.0], "elements": "Si O O O O O O Si O Si O O Si O Si Si O O O O O O O Si O Si Si Si O Si O O Si O Si O O O Si Si O O O O O O Si Si O O O O O O Si Si O O O O O Si Si O O O O Si O Si O Si O Hf Hf O Hf Hf Hf O O Hf Hf O O Hf Hf O Hf O O O O O O O Hf O Hf Hf O O O Hf O O O O O O Hf O O Hf O O O Hf O O O Hf O O O Hf O Hf O O O O O O O Hf Hf O Hf Hf O O O O O O Lu O Lu O Lu O Sn O O O Lu O Lu O O O Lu Sn O", "tags": "000101010101000101100110101010011100000101101001111000110010110010111110122221212221221211212122211112212211221111111222222112211121212112212111111111111111111111111", "positions_angstrom": [[4.192, 7.309, 6.213], [10.113, 2.678, 6.889], [5.676, 0.878, 5.091], [2.464, 7.671, 10.417], [7.445, 2.252, 6.597], [3.925, 7.238, 12.468], [2.158, 2.069, 6.368], [3.707, 8.308, 11.276], [2.629, 6.923, 5.986], [4.725, 0.199, 12.723], [1.363, 6.406, 8.314], [4.66, 5.322, 14.267], [7.486, 5.762, 8.548], [6.693, 7.176, 8.435], [5.198, 10.013, 5.91], [8.194, 0.338, 9.648], [8.448, 8.192, 6.347], [7.948, 5.592, 10.1], [9.006, 7.722, 11.525], [10.499, 6.681, 5.946], [5.989, 3.708, 5.224], [3.325, 3.437, 10.339], [0.116, 8.42, 9.564], [3.377, 1.341, 7.164], [0.806, 9.362, 11.867], [1.363, 6.176, 6.686], [6.407, 0.554, 15.819], [5.959, 2.256, 5.974], [3.584, 9.82, 11.864], [1.162, 3.162, 7.05], [6.44, 9.789, 6.932], [9.083, 4.962, 12.251], [1.108, 7.12, 9.706], [9.206, 10.397, 10.868], [8.837, 1.728, 7.194], [5.156, 6.067, 5.854], [8.263, 9.516, 8.75], [6.666, 4.734, 7.594], [5.213, 7.354, 9.052], [8.298, 3.542, 12.577], [4.788, 8.552, 5.307], [4.985, 4.855, 11.871], [4.765, 5.777, 9.496], [4.737, 2.256, 7.074], [6.682, 0.662, 10.082], [1.644, 3.34, 8.605], [6.424, 5.077, 6.0], [6.318, 2.068, 10.803], [5.214, 1.613, 11.915], [10.586, 6.806, 14.14], [9.505, 2.486, 13.073], [8.926, 6.031, 7.864], [8.643, 1.626, 8.802], [3.774, 10.405, 6.58], [4.647, 4.387, 10.343], [9.175, 6.066, 11.102], [4.245, 7.67, 7.811], [7.83, 5.786, 5.499], [5.018, 8.336, 10.285], [1.404, 4.589, 6.363], [8.19, 7.171, 15.543], [10.008, 8.946, 10.973], [8.938, 6.659, 6.354], [8.978, 0.225, 6.582], [7.092, 3.936, 13.528], [2.813, 1.052, 8.661], [0.218, 6.056, 10.577], [2.279, 2.314, 9.708], [1.346, 1.732, 10.91], [5.037, 6.132, 12.954], [5.944, 9.713, 12.982], [8.029, 9.513, 7.14], [6.447, 6.831, 13.282], [10.016, 2.038, 22.765], [4.768, 9.871, 21.664], [1.269, 8.432, 23.188], [6.516, 2.036, 22.765], [9.93, 5.835, 15.712], [10.016, 7.287, 22.764], [5.925, 7.078, 17.106], [3.018, 8.755, 21.371], [8.265, 9.874, 21.667], [3.017, 7.284, 22.761], [4.786, 7.41, 19.385], [1.263, 5.992, 23.13], [1.267, 4.621, 21.662], [10.042, 6.29, 19.142], [8.262, 5.994, 23.137], [2.995, 0.996, 19.096], [1.211, 10.07, 19.468], [8.268, 3.186, 23.191], [8.463, 4.298, 15.765], [6.517, 3.507, 21.375], [2.998, 7.597, 17.527], [8.268, 8.436, 23.191], [4.766, 8.433, 23.19], [8.265, 4.624, 21.665], [0.666, 4.202, 15.545], [8.314, 8.58, 17.145], [6.611, 0.687, 19.052], [8.356, 10.158, 19.597], [3.017, 3.504, 21.37], [4.764, 3.183, 23.189], [4.724, 8.728, 17.818], [8.262, 0.745, 23.139], [10.005, 0.785, 21.18], [8.215, 2.123, 19.238], [6.885, 1.471, 17.113], [1.269, 3.183, 23.189], [3.012, 0.78, 21.179], [3.01, 6.232, 19.074], [8.24, 7.292, 18.732], [6.652, 9.449, 17.977], [4.637, 3.6, 17.687], [7.441, 9.765, 15.587], [1.802, 9.37, 15.614], [5.266, 3.53, 15.851], [1.267, 9.871, 21.663], [10.015, 8.759, 21.376], [6.512, 0.784, 21.179], [1.263, 0.742, 23.132], [4.766, 4.622, 21.662], [3.013, 6.03, 21.178], [9.933, 4.894, 17.714], [4.79, 2.047, 18.938], [6.517, 7.284, 22.764], [6.511, 6.033, 21.178], [6.423, 6.201, 19.024], [4.764, 4.864, 19.482], [1.207, 7.439, 19.294], [4.767, 0.742, 23.135], [3.066, 4.813, 17.592], [6.518, 8.758, 21.376], [2.916, 2.135, 16.946], [10.004, 6.034, 21.178], [8.317, 3.586, 17.907], [9.966, 0.866, 19.01], [10.016, 3.509, 21.376], [3.017, 2.035, 22.762], [1.295, 8.799, 17.776], [4.766, 5.991, 23.134], [2.932, 10.137, 17.621], [8.25, 4.875, 19.549], [1.268, 4.927, 19.519], [1.282, 2.057, 19.155], [9.919, 9.861, 17.504], [7.622, 8.663, 13.731], [1.191, 1.258, 14.353], [1.274, 3.631, 17.698], [6.45, 1.453, 14.509], [6.496, 5.542, 15.506], [4.715, 10.091, 19.486], [0.282, 0.931, 12.522], [4.91, 10.357, 16.11], [3.846, 1.021, 13.847], [9.909, 2.226, 17.296], [10.021, 2.555, 15.218], [9.535, 9.908, 13.609], [5.182, 3.047, 13.883], [10.368, 7.346, 17.066], [7.727, 2.648, 11.338], [5.751, 3.271, 9.892], [0.754, 8.681, 13.977], [2.895, 0.558, 15.661], [6.538, 4.588, 17.678]]}, "run_times": ["melt and quench of 2 cells with the learned potential PET-MAD, 64 runs (165 atoms): 3,863 to 7,156 s each on 4 vCPUs (AMD EPYC).", "r²SCAN relaxation, 128 runs (165 atoms): 141 to 1,082 s each on 16 vCPUs (AMD EPYC, Intel Xeon).", "HSE06 single point, 4 runs (165 atoms): 471 to 678 s each on 16 vCPUs (AMD EPYC)."]}